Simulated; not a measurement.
{"formula": "Ba2BiGeS5", "space_group": "Cmc2_1", "property": "orbital make-up of the electronic states", "method": {"name": "r²SCAN+rVV10, with Löwdin's projections of the states", "program": "our DFT code", "known_error": "In our tests on 61 crystals, our DFT code and VASP agreed within 0.05 eV on a centre and 1 point on a share nine times in ten, but another choice of orbitals often changes a share by 10 to 60% of itself, and typically moves a centre by 0.1 eV, or by 0.3 for an early metal's d and 0.7 for a metal's p."}, "notes": ["Our DFT code projects the states on free atoms' orbitals, made orthogonal by Löwdin's method, and our own script averages over energy, so counts and shares are approximate.", "A shell's centre is the mean energy of the middle 80% of its filled states, over all its element's atoms, and its marks are the means around their 10% and 90% points. Its count includes its share of the bonds, so a formally empty shell has one too.", "Energies are from the Fermi level, and states are counted down to −17 eV. A shell may have gaps between its marks, so its centre is a mean and needn't be a level. Weight in a distant band can pull a mark far out, and the centre too.", "Densities of states are of both spins, and are converged to about 5%, except beside narrow peaks and in dips. Those at the Fermi level are averaged over about 0.1 eV, so beside a steep edge they take in its tail.", "The rest of the states lies in shells that aren't named, such as most elements' outer s, or in no orbital, as between the atoms. Most metals' empty p shells aren't projected on, so their neighbours' counts and shares take in part of that weight.", "The empty d shell of Ba is projected on for the shares, and not for the counts.", "The d shell of Ba is wide enough to take in part of the neighbours' states, so its weight at the Fermi level can be too high.", "These states are calculated without spin–orbit coupling, which would split Ba 5p and Bi 6p."], "structure": {"cell": {"a": 4.358, "b": 17.699, "c": 12.523}, "sites": [["Ba", "4a", 0, 0.114, 0], ["Ba", "4a", 0, 0.1283, 0.3595], ["Bi", "4a", 0, 0.2041, 0.6561], ["Ge", "4a", 0, 0.4518, 0.2568], ["S", "4a", 0, 0.0286, 0.6872], ["S", "4a", 0, 0.2927, 0.0143], ["S", "4a", 0, 0.3242, 0.3124], ["S", "4a", 0, 0.3489, 0.6787], ["S", "4a", 0, 0.4947, 0.9204]], "relaxed_in": "r²SCAN+rVV10", "starting_structure": "a calculated one from the Alexandria database"}, "values": {"filled_shells": {"Ba 5p": {"electrons_per_atom": 6.0, "centre_eV": -13.55, "lower_mark_eV": -14.4, "upper_mark_eV": -12.7}, "Bi 6s": {"electrons_per_atom": 2.0, "centre_eV": -11.37, "lower_mark_eV": -14.8, "upper_mark_eV": -4.6}, "Bi 6p": {"electrons_per_atom": 2.2, "centre_eV": null, "lower_mark_eV": null, "upper_mark_eV": -3.5}, "Ge 4s": {"electrons_per_atom": 1.5, "centre_eV": -9.23, "lower_mark_eV": -15.2, "upper_mark_eV": -1.5}, "Ge 4p": {"electrons_per_atom": 2.2, "centre_eV": null, "lower_mark_eV": null, "upper_mark_eV": -2.2}, "S 3p": {"electrons_per_atom": 4.9, "centre_eV": -3.45, "lower_mark_eV": -6.1, "upper_mark_eV": -2.2}}, "states_at_the_fermi_level_per_eV_per_atom": 0.039, "mean_states_per_eV_per_atom_in_ranges_from_the_fermi_level": {"−1.5 to 0 eV": 0.063, "−0.3 to 0 eV": 0.041, "0 to 0.3 eV": 0.045, "0 to 1.5 eV": 0.16}, "shares_at_the_fermi_level_percent": {"S 3p": 39, "Ge 4s": 26, "Ge 4p": 18, "Ba 5d": 4, "Bi 6p": 2, "the rest": 10}, "states_at_the_fermi_level_per_eV_per_atom_of_its_element": {"Ba 5d": 0.007, "Bi 6s": 0.001, "Bi 6p": 0.007, "Ge 4s": 0.093, "Ge 4p": 0.065, "S 3p": 0.028}}, "ground_state": {"method": "r²SCAN+rVV10", "program": "our DFT code", "energy_above_hull_meV_per_atom": 44, "magnetic_order": "none"}, "notes_on_the_results": {"notes": ["Part of Bi 6p lies far down, among the s bands, which pull its lower mark down to −13.2 eV, and can pull its centre too, which comes out at −5.50 eV, so neither is given as a value.", "Part of Ge 4p lies far down, among the s bands, which pull its lower mark down to −14.2 eV, and can pull its centre too, which comes out at −6.76 eV, so neither is given as a value.", "Within 1.5 eV of the Fermi level the density of states, per eV and atom and averaged over about 0.1 eV, is highest (0.38) at the upper end of that range. Within 1.5 eV of the Fermi level it is lowest (0.039) at the Fermi level.", "The remaining notes are on the crystal's structure and ground state.", "Spin–orbit coupling takes the ground state's density of states at the Fermi level from 0.04 to 0.10 per eV per atom."]}, "run_times": {"this_property": ["Our DFT code, r²SCAN+rVV10 single point with density of states, 2 runs (18 atoms, 243 k-points, 1,536-point k-mesh for the density of states): 3.6 to 3.9 min each on 16 vCPUs (AMD EPYC).", "Of these, the runs added for the analysis of the shells (methods run: r²SCAN+rVV10) used 57 vCPU-minutes.", "Of these, the runs added for the analysis of the Fermi level (methods run: r²SCAN+rVV10) used 62 vCPU-minutes.", "A calculation may also rest on runs that weren't added for it."]}}